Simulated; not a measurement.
{"formula": "VW2Al", "space_group": "P4_2/mmc", "property": "plasma frequency and Fermi velocity", "method": {"name": "r²SCAN", "program": "The DFT code and BoltzTraP2 26.3.1", "known_error": "In our tests on 28 metals, its plasma frequencies missed the measured ones by 13% in the median and were mostly too high, most of all in the magnets Fe and FeSn, at 1.7 and 2.6 times the measured."}, "notes": ["BoltzTraP2 interpolated the bands from 420 irreducible k-points. The sums over the Fermi surface are at 300 K, without spin–orbit coupling. The plasma frequency is Drude's, unscreened. All electrons are taken to have one mean free path λ, which isn't calculated. Correlations that make electrons heavier are left out."], "values": {"plasma_frequency_eV": 2.4, "rms_fermi_velocity_1e5_m_per_s": 2.87, "resistivity_times_mean_free_path_1e-16_ohm_m2": 27.1, "lowest_plasma_frequency_eV": 2.1, "highest_plasma_frequency_eV": 2.9, "resistivity_times_mean_free_path_along_best_axis_1e-16_ohm_m2": 19.4, "resistivity_times_mean_free_path_along_worst_axis_1e-16_ohm_m2": 33.8}, "structure": {"cell": {"a": 4.968, "c": 4.814}, "sites": [["V", "2e", 0, 0, 0.25], ["W", "4k", 0.2493, 0.5, 0.5], ["Al", "2c", 0, 0.5, 0]], "relaxed_in": "r²SCAN", "starting_structure": "a calculated one from the Open Quantum Materials Database"}, "ground_state": {"method": "r²SCAN", "program": "dft", "energy_above_hull_meV_per_atom": 40, "magnetic_order": "none"}, "notes_on_the_results": {"notes": ["The plasma frequency is 2.10 eV in the ab plane and 2.90 along c, with a root mean square of 2.40. On their own k-mesh, these sums have 0.40 states per eV and atom at the Fermi level.", "The resistivity times λ is 33.8 × 10⁻¹⁶ Ω m² in the ab plane and 19.4 along c, with a harmonic mean of 27.1.", "The remaining notes are on the crystal's structure and ground state.", "Another structure of this formula, one from OQMD in space group Ama2, lies 22 meV per atom below the crystal."]}, "run_times": {"this_property": ["r²SCAN single point with band energies, 2 runs (8 atoms, 360 k-points): 18 s (bands at 70 k-points) and 21 s (bands at 168 k-points) on 4 vCPUs (Intel Xeon).", "r²SCAN single point with band energies, 3 runs (8 atoms, 360 k-points): from 8 s (bands at 420 k-points) to 9 s (bands at 320 k-points) on 16 vCPUs (Intel Xeon), summing to 26 s.", "BoltzTraP2, band interpolation and Boltzmann transport, 3 runs (8 atoms): from 3 s (9 bands, 70 irreducible k-points) to 4 s (10 bands, 420 irreducible k-points) on 4 vCPUs (Intel Xeon), summing to 11 s.", "Together these used 10 vCPU-minutes."]}}